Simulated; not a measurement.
{"formula": "C5H3Ag2N2O5V", "space_group": "P-1", "property": "spin–orbit splittings at the band edges", "method": {"name": "r²SCAN with spin–orbit coupling", "program": "dft", "known_error": "In our tests on 11 semiconductors with no atom heavier than tellurium, r²SCAN's split-off energies were typically 5% under the measured ones (in Carrier and Wei, arXiv:cond-mat/0403409), while its gaps are usually too narrow, and its spin splittings have had only one test against measurement (Sakano et al., arXiv:1205.3005)."}, "notes": ["The bands, and so the gap, were made self-consistent with spin–orbit coupling, with no atom moved.", "The crystal has an inversion, which with time reversal keeps every level twofold, so no band's spins are split.", "Coordinates of k are in the reciprocal axes of the conventional cell.", "The remaining notes are on the crystal's structure and ground state.", "r²SCAN+rVV10 puts Cu's and Ag's filled d levels too high, so such a compound's gap is typically 0.6 to 1.1 eV too narrow, and can close."], "values": {"r²SCAN_gap_without_the_coupling_eV": 1.73, "r²SCAN_gap_with_the_coupling_eV": 1.7, "valence_top_at": "zone-boundary point k = (0.5, 0, 0.5)", "conduction_bottom_at": "near k = (0.5, 0.28, 0.49)", "valence_spin_splitting_meV": 0, "valence_spin_splitting_coefficient_α_eV_Å": 0, "conduction_spin_splitting_meV": 0, "conduction_spin_splitting_coefficient_α_eV_Å": 0}, "structure": {"cell": {"a": 3.495, "b": 11.867, "c": 18.953, "alpha": 88.36, "beta": 86.56, "gamma": 86.93}, "sites": [["Ag", "2i", 0.1204, 0.3389, 0.002], ["Ag", "2i", 0.1135, 0.7483, 0.6465], ["Ag", "2i", 0.2896, 0.2727, 0.8598], ["Ag", "2i", 0.3176, 0.8585, 0.5143], ["V", "2i", 0.245, 0.9229, 0.0507], ["V", "2i", 0.2767, 0.4347, 0.4452], ["C", "2i", 0.1854, 0.5045, 0.1321], ["C", "2i", 0.2208, 0.007, 0.3675], ["C", "2i", 0.2367, 0.3002, 0.6946], ["C", "2i", 0.3129, 0.2771, 0.6235], ["C", "2i", 0.3284, 0.8072, 0.7996], ["C", "2i", 0.3688, 0.3925, 0.1549], ["C", "2i", 0.4226, 0.8965, 0.3467], ["C", "2i", 0.4533, 0.7917, 0.8676], ["C", "2i", 0.5046, 0.8745, 0.2755], ["C", "2i", 0.4997, 0.378, 0.2227], ["O", "2i", 0.0194, 0.5075, 0.075], ["O", "2i", 0.1026, 0.0691, 0.3183], ["O", "2i", 0.1825, 0.027, 0.4328], ["O", "2i", 0.2023, 0.5844, 0.1735], ["O", "2i", 0.2035, 0.9687, 0.13], ["O", "2i", 0.2343, 0.5578, 0.519], ["O", "2i", 0.2452, 0.0621, 0.9846], ["O", "2i", 0.2901, 0.4972, 0.3687], ["O", "2i", 0.2706, 0.7786, 0.055], ["O", "2i", 0.312, 0.2922, 0.4329], ["N", "2i", 0.3277, 0.224, 0.7449], ["N", "2i", 0.3498, 0.7218, 0.7547], ["N", "2i", 0.3946, 0.3072, 0.1097], ["N", "2i", 0.4846, 0.1797, 0.6028], ["H", "2i", 0.0994, 0.38, 0.7109], ["H", "2i", 0.2059, 0.8878, 0.7814], ["H", "2i", 0.2323, 0.3386, 0.5831], ["H", "2i", 0.434, 0.8612, 0.9036], ["H", "2i", 0.4286, 0.9357, 0.2346], ["H", "2i", 0.4772, 0.4467, 0.2594]], "relaxed_in": "r²SCAN+rVV10", "starting_structure": "a measured one from the Crystallography Open Database"}, "ground_state": {"method": "r²SCAN+rVV10", "program": "dft", "energy_above_hull_meV_per_atom": 246, "magnetic_order": "none"}, "notes_on_the_results": {"notes": ["Without the coupling, neither edge is a threefold level that lies clear of the other bands, so no split-off energy is given."]}, "run_times": {"this_property": ["r²SCAN single point, 2 runs (72 atoms): 17 s (12 k-points) and 44 s (56 k-points) on 16 vCPUs (Intel Xeon).", "r²SCAN single point with band energies, 2 runs (72 atoms, 12 k-points): 29 s (bands at 29 k-points) and 32 s (bands at 54 k-points) on 16 vCPUs (Intel Xeon).", "r²SCAN+SOC single point with band energies (72 atoms, 12 k-points, with a search for the band edges over many further k-points): 78 s on 16 vCPUs (Intel Xeon).", "Together these used 53 vCPU-minutes."]}}